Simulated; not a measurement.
{"material": "amorphous SiO₂/largely crystalline HfO₂ with an oxide layer of 75% Ce and 25% Lu", "family": "dipole layers between amorphous silica and largely crystalline hafnia", "design": {"dopant": "Lu", "codopant": "Ce", "share": 75}, "added_cations_1e14_per_cm2": {"Ce": 5.44, "Lu": 1.81}, "method": "Learned potentials made this structure. NEP89 quenched the two films, and PET-MAD relaxed them, and then, with every mass set to 25 u, melted the middle of the stack at 5000 K, held it at 3200 K for 4.5 ps, cooled it to 1400 K in 9 ps and then to 100 K, and relaxed it. r²SCAN at 500 eV (PAW, Γ point, dipole correction) then relaxed it for up to 12 steps, towards 0.12 eV/Å. Atoms tagged 0 stayed where the potentials put them, and those tagged 2 moved as one body. The undoped stacks' and crystalline oxides' values were calculated beforehand in the DFT code, with the same PAW files. A threshold shift is the vacuum step of a blank, which is the same stack with a layer of HfO₂, less this stack's.", "check_against_measurements": "This method missed its check: for six elements, differences between mean shifts were 0.32 V off, where 0.25 was allowed and predicting no change gives 0.44. That supports a large change's direction, and not its size. The other quantities are unchecked. No measured shift was compared for Ce. No measured shift was compared for Lu.", "limits": "There is no silicon channel, gate metal or fixed charge, and the layer was put at the interface by hand. The potentials have no explicit long-range electrostatics. PET-MAD's energies favour large dipoles more than r²SCAN's do, so it probably exaggerates differences between layers. The slab's free faces can set its gap. The melt's height is fixed by an assumed volume for each oxide, which the added thickness mostly repeats.", "note": "This is one small glass. Its step scatters from glass to glass by 0.6 to 1.2 V, depending on the layer, so only the mean of many is a prediction. A state's shares are as the DFT code divides it among the atoms, and another division would give other shares.", "zero_of_the_shifts": "The blank only adds HfO₂ to HfO₂, which should shift nothing, yet its vacuum step lies 0.26 ± 0.05 V from that of the stack with no layer, for an unknown cause. So the zero of these shifts is unsure by about that much, and those from the blank were mostly more negative than the measured ones.", "threshold_shift_of_all_cells_V": {"mean": -0.427, "standard_error": 0.062, "cells": 127, "mean_from_the_stack_with_no_layer": -0.159}, "r2SCAN": {"vacuum_step_hafnia_less_silica_eV": -1.439, "slab_gap_eV": 1.882, "highest_filled_state_shares": {"O": 0.88, "Si": 0.01, "Hf": 0.01, "Ce": 0.09, "Lu": 0.0}, "lowest_empty_state_shares": {"O": 0.04, "Si": 0.0, "Hf": 0.0, "Ce": 0.96, "Lu": 0.0}, "threshold_shift_V": -0.062, "largest_force_left_eV_per_angstrom": 0.117, "dopants": {"Ce": {"effective_coordination_number": 4.78, "oxygen_bond_angstrom": 2.227, "share_of_its_oxygens_on_Si": 0.22, "share_of_its_oxygens_on_Hf": 0.65}, "Lu": {"effective_coordination_number": 5.6, "oxygen_bond_angstrom": 2.218, "share_of_its_oxygens_on_Si": 0.11, "share_of_its_oxygens_on_Hf": 0.56}}, "Si_O_Si_bridges": 47, "oxygens_on_one_Si": 4, "O_O_bonds": 0}, "structure_from_the_learned_potentials": {"cell_angstrom": [10.5, 10.5, 30.0], "elements": "O Si O O O O Si O O O Si O O O Si O O Si O Si O Si O O O Si O Si Si O Si Si O O O O Si O O O O O Si O O O O O Si Si Si Si O O O O O O O O Si O O Si Si Si O O Si O Si O O Hf O Hf Hf Hf Hf O Hf O Hf Hf O O Hf O Hf O Hf O Hf O O Hf O O O Hf O Hf O O O O O O O O O O Hf O O O O O O O O O O O Hf Hf Hf O Hf O O Hf O O O O Hf O Hf O Hf O O O O O O Ce O Ce Ce O O O O Lu O O Ce O O Lu Ce O O Ce O", "tags": "01010000100110100100010101110100001000111101111011010101101111101001001111221122122112121211222211111221222112212122211112221221111212111222212111111111111111111111111", "positions_angstrom": [[2.121, 7.28, 5.49], [6.545, 9.493, 9.91], [10.264, 1.556, 8.225], [6.644, 0.628, 9.727], [2.691, 8.242, 7.98], [8.355, 8.876, 7.045], [4.831, 10.38, 6.374], [0.05, 10.174, 6.265], [8.169, 2.017, 11.355], [6.27, 8.581, 8.613], [0.687, 0.964, 7.002], [4.568, 7.62, 12.962], [1.54, 2.399, 10.013], [10.127, 7.461, 5.861], [1.475, 7.003, 11.783], [0.096, 8.623, 8.277], [5.405, 4.219, 6.64], [5.873, 4.942, 10.265], [1.073, 3.748, 7.83], [0.381, 2.865, 8.984], [3.674, 9.359, 5.796], [9.261, 3.234, 11.417], [3.021, 3.514, 5.967], [8.419, 7.191, 12.592], [0.8, 4.905, 5.506], [6.686, 1.966, 10.67], [6.086, 5.61, 13.21], [4.029, 1.051, 11.728], [0.868, 6.426, 6.074], [6.404, 3.402, 9.975], [1.425, 3.586, 6.255], [3.498, 0.993, 8.597], [4.831, 1.484, 5.9], [4.603, 10.494, 7.966], [7.904, 9.046, 10.689], [6.742, 6.724, 6.883], [9.913, 8.779, 6.815], [4.023, 2.496, 8.199], [3.565, 0.716, 10.197], [2.766, 1.981, 12.276], [7.784, 6.01, 17.009], [8.597, 4.434, 12.188], [6.857, 8.356, 7.127], [4.649, 4.993, 11.325], [2.773, 6.138, 12.199], [9.74, 3.575, 9.885], [7.045, 5.851, 10.912], [1.055, 6.288, 7.693], [4.45, 5.94, 12.697], [7.597, 5.71, 12.529], [1.317, 7.613, 8.583], [0.52, 9.83, 12.781], [0.813, 2.128, 5.852], [1.346, 8.451, 12.509], [2.126, 0.716, 7.744], [4.175, 10.287, 12.774], [0.824, 0.284, 11.467], [6.137, 9.443, 6.131], [9.415, 9.539, 12.799], [1.377, 7.239, 10.164], [5.19, 9.013, 12.477], [0.176, 2.77, 12.191], [6.727, 9.205, 13.046], [5.452, 5.758, 7.254], [8.12, 8.761, 12.272], [3.242, 7.932, 6.462], [4.287, 6.706, 6.647], [5.304, 9.082, 10.865], [4.372, 2.923, 6.656], [5.309, 5.519, 8.86], [1.32, 1.803, 11.501], [0.366, 6.068, 12.534], [4.028, 1.202, 16.897], [4.427, 5.771, 19.034], [2.577, 3.37, 22.489], [4.327, 4.784, 22.974], [6.238, 3.208, 20.394], [7.749, 0.493, 19.073], [4.327, 10.031, 22.988], [6.081, 5.896, 22.694], [7.807, 5.854, 19.108], [9.576, 3.366, 22.492], [0.827, 4.781, 22.974], [2.618, 8.469, 20.282], [7.909, 2.002, 20.623], [2.577, 0.644, 22.692], [9.616, 8.381, 20.367], [4.326, 8.657, 24.46], [0.737, 0.53, 18.991], [7.823, 3.408, 24.447], [6.035, 8.39, 20.37], [2.687, 4.608, 18.994], [9.578, 2.115, 24.076], [2.576, 8.618, 22.504], [4.324, 3.412, 24.445], [0.828, 10.03, 22.988], [0.986, 0.087, 14.083], [10.42, 4.348, 14.753], [2.862, 7.122, 18.362], [9.548, 3.163, 20.317], [6.093, 7.042, 18.778], [7.829, 4.782, 22.978], [0.827, 6.216, 24.505], [7.836, 7.266, 20.623], [4.328, 0.973, 24.505], [6.074, 3.372, 22.49], [6.075, 8.619, 22.505], [0.871, 9.764, 20.85], [7.819, 3.316, 16.167], [0.828, 0.972, 24.506], [0.83, 3.41, 24.445], [4.272, 7.204, 20.559], [2.577, 7.363, 24.084], [2.502, 9.884, 18.793], [7.833, 6.216, 24.508], [9.577, 0.639, 22.697], [6.079, 0.644, 22.694], [3.238, 2.02, 19.26], [7.766, 9.786, 20.772], [1.138, 1.291, 17.152], [9.384, 4.464, 18.746], [9.578, 5.894, 22.69], [9.575, 8.615, 22.503], [4.327, 6.217, 24.504], [4.356, 0.414, 18.659], [7.826, 10.029, 22.99], [6.078, 2.12, 24.075], [0.911, 7.286, 20.318], [2.421, 3.326, 20.482], [1.014, 4.173, 17.216], [0.738, 4.524, 20.8], [2.578, 2.12, 24.074], [4.324, 9.805, 20.775], [2.576, 5.896, 22.689], [4.386, 4.3, 20.818], [7.847, 10.328, 17.08], [9.957, 6.37, 14.358], [7.828, 0.97, 24.51], [9.579, 7.362, 24.084], [0.827, 8.657, 24.46], [6.079, 7.365, 24.085], [7.853, 4.538, 20.837], [7.822, 8.656, 24.461], [6.164, 4.503, 18.886], [5.468, 1.783, 11.753], [4.308, 5.088, 16.989], [9.63, 9.81, 18.95], [0.817, 5.883, 18.573], [1.484, 6.352, 15.15], [1.873, 4.371, 13.902], [7.686, 8.337, 16.675], [8.132, 5.537, 14.272], [5.944, 1.651, 19.147], [0.798, 2.016, 20.363], [9.399, 1.821, 18.622], [2.387, 0.562, 15.546], [3.935, 5.301, 14.174], [3.179, 9.068, 15.773], [6.433, 5.134, 15.651], [5.812, 7.247, 15.745], [2.524, 2.823, 15.14], [3.022, 3.196, 17.214], [9.718, 3.064, 16.643], [6.031, 9.631, 18.747], [9.421, 7.165, 18.648], [3.475, 7.153, 15.827], [9.335, 7.89, 15.481]]}, "structure_after_r2SCAN": {"cell_angstrom": [10.5, 10.5, 30.0], "elements": "O Si O O O O Si O O O Si O O O Si O O Si O Si O Si O O O Si O Si Si O Si Si O O O O Si O O O O O Si O O O O O Si Si Si Si O O O O O O O O Si O O Si Si Si O O Si O Si O O Hf O Hf Hf Hf Hf O Hf O Hf Hf O O Hf O Hf O Hf O Hf O O Hf O O O Hf O Hf O O O O O O O O O O Hf O O O O O O O O O O O Hf Hf Hf O Hf O O Hf O O O O Hf O Hf O Hf O O O O O O Ce O Ce Ce O O O O Lu O O Ce O O Lu Ce O O Ce O", "tags": "01010000100110100100010101110100001000111101111011010101101111101001001111221122122112121211222211111221222112212122211112221221111212111222212111111111111111111111111", "positions_angstrom": [[2.121, 7.28, 5.49], [6.507, 9.523, 9.889], [10.264, 1.556, 8.225], [6.595, 0.655, 9.702], [2.691, 8.242, 7.98], [8.355, 8.876, 7.045], [4.831, 10.38, 6.374], [0.05, 10.174, 6.265], [8.137, 2.004, 11.343], [6.27, 8.581, 8.613], [0.687, 0.964, 7.002], [4.535, 7.62, 12.906], [1.535, 2.417, 10.019], [10.127, 7.461, 5.861], [1.422, 7.004, 11.765], [0.096, 8.623, 8.277], [5.405, 4.219, 6.64], [5.839, 4.943, 10.264], [1.073, 3.748, 7.83], [0.381, 2.865, 8.984], [3.674, 9.359, 5.796], [9.221, 3.228, 11.384], [3.021, 3.514, 5.967], [8.393, 7.222, 12.52], [0.8, 4.905, 5.506], [6.652, 1.971, 10.669], [6.056, 5.625, 13.171], [3.993, 1.053, 11.719], [0.868, 6.426, 6.074], [6.379, 3.409, 9.985], [1.425, 3.586, 6.255], [3.498, 0.993, 8.597], [4.831, 1.484, 5.9], [4.603, 10.494, 7.966], [7.863, 9.083, 10.667], [6.742, 6.724, 6.883], [9.913, 8.779, 6.815], [4.023, 2.496, 8.199], [3.542, 0.709, 10.192], [2.718, 1.958, 12.267], [7.845, 6.044, 16.823], [8.536, 4.436, 12.115], [6.857, 8.356, 7.127], [4.598, 4.98, 11.309], [2.727, 6.159, 12.191], [9.72, 3.572, 9.863], [6.99, 5.89, 10.884], [1.055, 6.288, 7.693], [4.417, 5.941, 12.666], [7.569, 5.732, 12.485], [1.317, 7.613, 8.583], [0.442, 9.851, 12.734], [0.813, 2.128, 5.852], [1.223, 8.437, 12.513], [2.126, 0.716, 7.744], [4.125, 10.29, 12.775], [0.78, 0.269, 11.404], [6.137, 9.443, 6.131], [9.336, 9.611, 12.773], [1.374, 7.253, 10.158], [5.147, 9.022, 12.452], [0.127, 2.752, 12.171], [6.679, 9.212, 13.034], [5.452, 5.758, 7.254], [8.072, 8.792, 12.242], [3.242, 7.932, 6.462], [4.287, 6.706, 6.647], [5.264, 9.123, 10.846], [4.372, 2.923, 6.656], [5.309, 5.519, 8.86], [1.275, 1.788, 11.485], [0.307, 6.038, 12.457], [4.146, 1.174, 16.688], [4.524, 5.698, 18.885], [2.678, 3.31, 22.275], [4.428, 4.724, 22.761], [6.339, 3.157, 20.186], [7.844, 0.451, 18.873], [4.428, 9.971, 22.774], [6.183, 5.836, 22.481], [7.903, 5.809, 18.886], [9.677, 3.306, 22.279], [0.928, 4.722, 22.761], [2.719, 8.411, 20.082], [8.006, 1.95, 20.413], [2.678, 0.584, 22.478], [9.714, 8.318, 20.162], [4.427, 8.598, 24.246], [0.818, 0.454, 18.789], [7.924, 3.349, 24.234], [6.125, 8.335, 20.166], [2.783, 4.528, 18.811], [9.679, 2.056, 23.863], [2.677, 8.558, 22.291], [4.425, 3.352, 24.232], [0.929, 9.97, 22.774], [0.926, 0.142, 14.009], [10.365, 4.365, 14.671], [2.948, 7.06, 18.198], [9.642, 3.099, 20.109], [6.156, 6.969, 18.604], [7.93, 4.722, 22.764], [0.928, 6.156, 24.292], [7.923, 7.22, 20.403], [4.429, 0.913, 24.291], [6.175, 3.312, 22.277], [6.176, 8.559, 22.291], [0.964, 9.719, 20.631], [7.848, 3.298, 16.056], [0.929, 0.912, 24.293], [0.931, 3.35, 24.232], [4.361, 7.142, 20.388], [2.679, 7.303, 23.87], [2.605, 9.822, 18.588], [7.934, 6.156, 24.295], [9.678, 0.579, 22.483], [6.18, 0.584, 22.481], [3.358, 1.947, 19.076], [7.85, 9.735, 20.564], [1.264, 1.263, 16.986], [9.456, 4.376, 18.518], [9.68, 5.834, 22.477], [9.676, 8.556, 22.29], [4.428, 6.157, 24.29], [4.452, 0.352, 18.436], [7.927, 9.97, 22.776], [6.179, 2.06, 23.862], [1.023, 7.236, 20.162], [2.518, 3.239, 20.286], [1.093, 4.125, 17.023], [0.831, 4.465, 20.575], [2.679, 2.06, 23.86], [4.432, 9.747, 20.557], [2.677, 5.836, 22.476], [4.491, 4.249, 20.611], [7.902, 10.382, 16.866], [9.928, 6.413, 14.285], [7.929, 0.911, 24.296], [9.68, 7.302, 23.87], [0.929, 8.597, 24.246], [6.18, 7.305, 23.872], [7.953, 4.483, 20.622], [7.924, 8.596, 24.248], [6.259, 4.435, 18.665], [5.434, 1.78, 11.758], [4.371, 5.017, 16.828], [9.708, 9.726, 18.726], [0.912, 5.786, 18.456], [1.43, 6.362, 15.059], [1.831, 4.385, 13.829], [7.572, 8.404, 16.432], [8.117, 5.559, 14.182], [6.03, 1.57, 18.982], [0.899, 1.956, 20.147], [9.512, 1.744, 18.436], [2.474, 0.528, 15.353], [3.906, 5.285, 14.124], [3.245, 9.059, 15.617], [6.438, 5.079, 15.563], [5.76, 7.245, 15.66], [2.542, 2.787, 14.974], [3.081, 3.126, 17.048], [9.772, 3.004, 16.463], [6.133, 9.548, 18.498], [9.574, 7.048, 18.512], [3.475, 7.12, 15.764], [9.289, 7.988, 15.302]]}, "run_times": ["melt and quench of 2 cells with the learned potential PET-MAD, 64 runs (167 atoms): 2,022 to 11,481 s each on 4 vCPUs (AMD EPYC, Intel Xeon).", "r²SCAN relaxation, 128 runs (167 atoms): 419 to 11,751 s each on 16 vCPUs (AMD EPYC, Intel Xeon).", "HSE06 single point, 4 runs (167 atoms): 603 to 1,278 s each on 16 vCPUs (AMD EPYC, Intel Xeon)."]}